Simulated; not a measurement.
{"formula": "FrKAt2", "space_group": "R-3m", "property": "band gap", "method": {"name": "HSE06, without phonons or spin–orbit coupling, but for the values that name the coupling", "program": "dft", "known_error": "We have no test against measurement on compounds of At, and in our tests on ten ionic halides to which it gave 4 to 6 eV, HSE06 was 1.1 to 2.6 eV narrower than the measured band gap."}, "notes": ["The change that spin–orbit coupling makes to the gap is from HSE06 made self-consistent with it.", "The remaining notes are on the crystal's structure and ground state.", "Nearly all the compounds of At and Fr from which the hull is built are copies of like elements' compounds, so a missing competing phase is likelier than usual.", "Spin–orbit coupling, left out unless a result names it, is strong in At. In our r²SCAN tests it raised four astatides' formation energies by 0.2 eV per At atom, lowered KAtF₄'s by as much, and narrowed the astatides' gaps by up to 0.9 eV."], "structure": {"cell": {"a": 5.302, "c": 26.71}, "sites": [["Fr", "3a", 0, 0, 0], ["K", "3b", 0, 0, 0.5], ["At", "6c", 0, 0, 0.2396]], "relaxed_in": "r²SCAN+rVV10", "starting_structure": "a guess, made by putting other elements into another crystal's structure, with its cell estimated from like compounds, by learned potentials and a fit to DFT's volumes"}, "values": {"band_gap_eV": 3.76, "gap_type": "direct", "valence_top_at": "Γ", "conduction_bottom_at": "Γ", "least_direct_gap_eV": 3.76, "band_gap_with_spin_orbit_eV": 2.84, "least_direct_gap_with_spin_orbit_eV": 2.84}, "ground_state": {"method": "r²SCAN+rVV10", "program": "dft", "energy_above_hull_meV_per_atom": 37, "band_gap_eV": 3.34, "band_gap_with_spin_orbit_eV": 2.5, "magnetic_order": "none"}, "run_times": {"this_property": ["HSE06 single point with band energies (4 atoms, 36 k-points, bands at 2 k-points): 28 s on 16 vCPUs (Intel Xeon).", "HSE06 single point (4 atoms, 25 k-points): 11 s on 16 vCPUs (Intel Xeon).", "HSE06+SOC single point (4 atoms, 25 k-points): 1.9 min on 16 vCPUs (Intel Xeon).", "Together these used 40 vCPU-minutes."]}}